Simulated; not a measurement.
{"formula": "Ca3AgAu2", "space_group": "Cmmm", "property": "Mössbauer parameters", "of": {"nucleus": "197Au"}, "method": {"name": "r²SCAN", "program": "dft", "known_error": "Those of linear gold(I) were 11 to 38% too small, and those of square-planar gold(III) up to 1.9 mm/s off, most of all where the measured one is near zero."}, "notes": ["Spin–orbit coupling is left out, which can move the gradients at and beside Au. In our tests it moved some heavy elements' by next to nothing, and Bi's in Bi₂Se₃ by over half.", "The line was fitted to shifts from −1.47 to +2.45 mm/s, so one outside that range may be further off."], "structure": {"cell": {"a": 5.136, "b": 15.45, "c": 3.622}, "sites": [["Ca", "2a", 0, 0, 0], ["Ca", "4i", 0, 0.3286, 0], ["Ag", "2c", 0.5, 0, 0.5], ["Au", "4j", 0, 0.1612, 0.5]], "relaxed_in": "r²SCAN", "starting_structure": "a calculated one from the Alexandria database"}, "values": {"sites": {"Au": {"isomer_shift_mm_per_s": null, "quadrupole_splitting_mm_per_s": -0.16, "Vzz_1e21_V_per_m2": -1.52, "asymmetry": 0.33, "Vzz_axis": "along a"}}}, "ground_state": {"method": "r²SCAN", "program": "dft", "energy_above_hull_meV_per_atom": 34, "magnetic_order": "none"}, "notes_on_the_results": {"notes": ["The parameters are for atoms at rest. Velocities are for the γ ray of 77.3 keV. The splitting has the sign of eQVzz, for the ground level's tabulated quadrupole moment Q of +547 mb (Stone, IAEA, INDC(NDS)-0833, 2021).", "At Au the isomer shift comes out as +6.51 mm/s.", "At Au, a coarser mesh of k-points changes the quadrupole splitting by 0.01 mm/s.", "By Löwdin's projections in the DFT code, Au's d orbitals hold 9.71 electrons, and dxy + dx²−y² − (dxz + dyz)/2 − dz² is 0.00, with z along the axis of Vzz. These counts move charge from anions to cations, so they compare only between sites with like neighbours, and to about 0.03 electron. A positive imbalance makes Vzz more positive, but uneven p orbitals, which aren't counted, often outweigh it.", "The isomer shift is against a source in Pt, from the density at the nucleus by a straight line that is fitted to the measured shifts of 12 sites. It misses those by nearly a fifth of their range, so the shift isn't given as a value."]}, "run_times": {"this_property": ["r²SCAN single point with electric field gradients (6 atoms, 2,720 k-points): 2.9 min on 4 vCPUs (Intel Xeon).", "r²SCAN single point with electric field gradients on a coarser k-mesh as a check (6 atoms, 1,296 k-points): 40 s on 4 vCPUs (Intel Xeon).", "r²SCAN single point (6 atoms, 640 k-points): 22 s on 4 vCPUs (AMD EPYC).", "Together these used 16 vCPU-minutes."]}}